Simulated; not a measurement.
{"material": "amorphous Ca₀.₈B₀.₂O₁.₁ on GaN", "family": "amorphous insulators on GaN and silicon carbide", "design": {"channel": "GaN", "host": "Ca", "guest": "B", "share": 0.2, "nitrogen": 0}, "what": "one periodic stack of amorphous Ca₀.₈B₀.₂O₁.₁ and GaN(0001), with two interfaces", "formula": "Ca48Ga120B12H18N120O75", "method": "Quenched from the melt with the learned potential PET-MAD, and partly relaxed in r²SCAN with the channel's inner planes held. The barriers use this stack's line-up, HSE06 edges for the channel, and dielectric-dependent PBE0 edges for the vibrating glass. The channel is two mirrored halves, whose backs are capped with hydrogen and face each other across a gap.", "check_against_measurements": {"summary": "Barriers for holes were compared with 18 photoemission values from three groups, mostly of simple oxides on GaN. A change of insulator within one group's values was 0.63 eV off, against 1.03 eV for predicting no change, but among the metal oxides alone it was hardly better than predicting no change. Barriers for electrons failed the same check (1.6 eV off, no better than no change), and oxynitrides, the interface's own dipole and the other properties are unchecked.", "properties": {"barrier for holes": {"bar": "missed, with an error in a change of 0.63 eV, where 0.5 was allowed and predicting no change gives 1.03", "least_change_taken_as_resolved": "0.65 eV"}}, "failed": {"barrier for electrons": "an error in a change of 1.63 eV, against a bar of 0.50 and 1.60 for predicting no change"}}, "known_limit": "Against 12 measured cases on GaN and SiC, ten of this method's conduction edges were within about 0.8 eV, as often high as low. MgO's was about 3 eV too low, and that of an oxide of Al and Ti 1.5 eV too high. So a change in the barrier for electrons between insulators was no better than predicting none.", "caveats": ["By our own rule, a cell is partly crystallised if its cations' strongest Bragg peak is over half a perfect crystal's. Glassy ones have 0.15 to 0.4 of it, and some lie between.", "The hybrid's gaps of these glasses can miss those of real films by about 2 eV either way. Silica's is 9.9 eV against a measured 8.9 (Afanas'ev and Stesmans, 2000), and MgO's barriers on GaN are 2.3 eV for holes and 0.1 for electrons, against a measured 1.2 and 2.8 (Supardan and colleagues, 2019)."], "quench_ps": 13.8, "partly_crystallised": false, "strongest_bragg_peak_of_the_cations": 0.185, "barriers_ev": {"electrons": 2.485, "holes": -0.169}, "r2scan_gap_at_one_k_point_ev": 0.755, "largest_force_left_ev_angstrom": 0.037, "structure_from_learned_potential": {"lattice_angstrom": [[9.567, 5.524, 0.0], [-9.567, 5.524, 0.0], [0.0, 0.0, 52.834]], "sites_fractional": [["Ga", 0.0058, 0.4931, 0.5319], ["Ga", 0.1708, 0.8299, 0.5272], ["Ga", 0.0107, 0.995, 0.5294], ["Ga", 0.1685, 0.3276, 0.5219], ["Ga", 0.3396, 0.6701, 0.5331], ["Ga", 0.3486, 0.1642, 0.5327], ["Ga", 0.4991, 0.4942, 0.533], ["Ga", 0.6697, 0.8275, 0.5334], ["Ga", 0.5051, 0.9978, 0.5297], ["Ga", 0.6789, 0.3273, 0.5336], ["Ga", 0.8339, 0.6597, 0.5319], ["Ga", 0.8363, 0.1554, 0.5341], ["N", 0.1714, 0.6617, 0.5189], ["N", 0.3381, 0.9984, 0.5178], ["N", 0.1789, 0.1645, 0.5192], ["N", 0.335, 0.4996, 0.5192], ["N", 0.5052, 0.8305, 0.5194], ["N", 0.5096, 0.332, 0.5203], ["N", 0.6661, 0.6599, 0.5198], ["N", 0.8403, 0.9926, 0.5198], ["N", 0.6747, 0.162, 0.5192], ["N", 0.8403, 0.4962, 0.5196], ["N", 0.0, 0.825, 0.5178], ["N", 0.9987, 0.3239, 0.5185], ["Ga", 0.1673, 0.6649, 0.4819], ["Ga", 0.3347, 0.0007, 0.4813], ["Ga", 0.1685, 0.1636, 0.4809], ["Ga", 0.337, 0.5035, 0.4814], ["Ga", 0.5011, 0.833, 0.4823], ["Ga", 0.5022, 0.3336, 0.483], ["Ga", 0.667, 0.6663, 0.4828], ["Ga", 0.833, 0.999, 0.4827], ["Ga", 0.6681, 0.167, 0.4824], ["Ga", 0.8335, 0.4994, 0.4826], ["Ga", 0.9986, 0.831, 0.4813], ["Ga", 0.9963, 0.332, 0.4812], ["N", 0.0, 0.5, 0.4698], ["N", 0.1667, 0.8333, 0.4698], ["N", 0.0, 0.0, 0.4698], ["N", 0.1667, 0.3333, 0.4698], ["N", 0.3333, 0.6667, 0.4698], ["N", 0.3333, 0.1667, 0.4698], ["N", 0.5, 0.5, 0.4698], ["N", 0.6667, 0.8333, 0.4698], ["N", 0.5, 0.0, 0.4698], ["N", 0.6667, 0.3333, 0.4698], ["N", 0.8333, 0.6667, 0.4698], ["N", 0.8333, 0.1667, 0.4698], ["Ga", 0.0, 0.5, 0.4327], ["Ga", 0.1667, 0.8333, 0.4327], ["Ga", 0.0, 0.0, 0.4327], ["Ga", 0.1667, 0.3333, 0.4327], ["Ga", 0.3333, 0.6667, 0.4327], ["Ga", 0.3333, 0.1667, 0.4327], ["Ga", 0.5, 0.5, 0.4327], ["Ga", 0.6667, 0.8333, 0.4327], ["Ga", 0.5, 0.0, 0.4327], ["Ga", 0.6667, 0.3333, 0.4327], ["Ga", 0.8333, 0.6667, 0.4327], ["Ga", 0.8333, 0.1667, 0.4327], ["N", 0.1667, 0.6667, 0.4206], ["N", 0.3333, 1.0, 0.4206], ["N", 0.1667, 0.1667, 0.4206], ["N", 0.3333, 0.5, 0.4206], ["N", 0.5, 0.8333, 0.4206], ["N", 0.5, 0.3333, 0.4206], ["N", 0.6667, 0.6667, 0.4206], ["N", 0.8333, 1.0, 0.4206], ["N", 0.6667, 0.1667, 0.4206], ["N", 0.8333, 0.5, 0.4206], ["N", 0.0, 0.8333, 0.4206], ["N", 1.0, 0.3333, 0.4206], ["Ga", 0.1667, 0.6667, 0.3836], ["Ga", 0.3333, 1.0, 0.3836], ["Ga", 0.1667, 0.1667, 0.3836], ["Ga", 0.3333, 0.5, 0.3836], ["Ga", 0.5, 0.8333, 0.3836], ["Ga", 0.5, 0.3333, 0.3836], ["Ga", 0.6667, 0.6667, 0.3836], ["Ga", 0.8333, 1.0, 0.3836], ["Ga", 0.6667, 0.1667, 0.3836], ["Ga", 0.8333, 0.5, 0.3836], ["Ga", 0.0, 0.8333, 0.3836], ["Ga", 1.0, 0.3333, 0.3836], ["N", 0.0, 0.5, 0.3715], ["N", 0.1667, 0.8333, 0.3715], ["N", 0.0, 0.0, 0.3715], ["N", 0.1667, 0.3333, 0.3715], ["N", 0.3333, 0.6667, 0.3715], ["N", 0.3333, 0.1667, 0.3715], ["N", 0.5, 0.5, 0.3715], ["N", 0.6667, 0.8333, 0.3715], ["N", 0.5, 0.0, 0.3715], ["N", 0.6667, 0.3333, 0.3715], ["N", 0.8333, 0.6667, 0.3715], ["N", 0.8333, 0.1667, 0.3715], ["Ga", 0.0, 0.5, 0.3344], ["Ga", 0.1667, 0.8333, 0.3344], ["Ga", 0.0, 0.0, 0.3344], ["Ga", 0.1667, 0.3333, 0.3344], ["Ga", 0.3333, 0.6667, 0.3344], ["Ga", 0.3333, 0.1667, 0.3344], ["Ga", 0.5, 0.5, 0.3344], ["Ga", 0.6667, 0.8333, 0.3344], ["Ga", 0.5, 0.0, 0.3344], ["Ga", 0.6667, 0.3333, 0.3344], ["Ga", 0.8333, 0.6667, 0.3344], ["Ga", 0.8333, 0.1667, 0.3344], ["N", 0.1667, 0.6667, 0.3223], ["N", 0.3333, 1.0, 0.3223], ["N", 0.1667, 0.1667, 0.3223], ["N", 0.3333, 0.5, 0.3223], ["N", 0.5, 0.8333, 0.3223], ["N", 0.5, 0.3333, 0.3223], ["N", 0.6667, 0.6667, 0.3223], ["N", 0.8333, 1.0, 0.3223], ["N", 0.6667, 0.1667, 0.3223], ["N", 0.8333, 0.5, 0.3223], ["N", 0.0, 0.8333, 0.3223], ["N", 1.0, 0.3333, 0.3223], ["H", 0.3333, 1.0, 0.303], ["H", 0.1667, 0.1667, 0.303], ["H", 0.3333, 0.5, 0.303], ["H", 0.5, 0.8333, 0.303], ["H", 0.6667, 0.6667, 0.303], ["H", 0.6667, 0.1667, 0.303], ["H", 0.8333, 0.5, 0.303], ["H", 0.0, 0.8333, 0.303], ["H", 1.0, 0.3333, 0.303], ["Ga", 0.0033, 0.5006, 0.0062], ["Ga", 0.1644, 0.8329, 0.9954], ["Ga", 0.9908, 0.9949, 0.9984], ["Ga", 0.1775, 0.3349, 0.0018], ["Ga", 0.3313, 0.6631, 0.9989], ["Ga", 0.3246, 0.162, 0.9998], ["Ga", 0.5089, 0.5014, 0.0019], ["Ga", 0.6622, 0.8351, 0.9997], ["Ga", 0.4979, 0.9963, 0.9986], ["Ga", 0.6593, 0.3258, 0.9995], ["Ga", 0.8348, 0.6682, 0.0081], ["Ga", 0.8356, 0.1694, 0.996], ["N", 0.1665, 0.6699, 0.012], ["N", 0.3295, 0.9976, 0.0107], ["N", 0.1588, 0.1599, 0.0125], ["N", 0.3422, 0.5033, 0.013], ["N", 0.4941, 0.8298, 0.0123], ["N", 0.4949, 0.3279, 0.0124], ["N", 0.6695, 0.6709, 0.0139], ["N", 0.8292, 0.0022, 0.0116], ["N", 0.6674, 0.1661, 0.0112], ["N", 0.8304, 0.4954, 0.0114], ["N", 0.0032, 0.8333, 0.0125], ["N", 0.0059, 0.3344, 0.0114], ["Ga", 0.1694, 0.6702, 0.0492], ["Ga", 0.3333, 0.9996, 0.048], ["Ga", 0.1657, 0.165, 0.0491], ["Ga", 0.3346, 0.5014, 0.0495], ["Ga", 0.4993, 0.8333, 0.0488], ["Ga", 0.4985, 0.3317, 0.0492], ["Ga", 0.665, 0.6681, 0.0506], ["Ga", 0.8329, 0.0006, 0.0483], ["Ga", 0.6668, 0.1652, 0.0482], ["Ga", 0.8315, 0.4974, 0.0506], ["Ga", 0.0042, 0.8369, 0.0495], ["Ga", 0.9999, 0.3303, 0.0494], ["N", 0.0, 0.5, 0.0613], ["N", 0.1667, 0.8333, 0.0613], ["N", 0.0, 0.0, 0.0613], ["N", 0.1667, 0.3333, 0.0613], ["N", 0.3333, 0.6667, 0.0613], ["N", 0.3333, 0.1667, 0.0613], ["N", 0.5, 0.5, 0.0613], ["N", 0.6667, 0.8333, 0.0613], ["N", 0.5, 0.0, 0.0613], ["N", 0.6667, 0.3333, 0.0613], ["N", 0.8333, 0.6667, 0.0613], ["N", 0.8333, 0.1667, 0.0613], ["Ga", 0.0, 0.5, 0.0983], ["Ga", 0.1667, 0.8333, 0.0983], ["Ga", 0.0, 0.0, 0.0983], ["Ga", 0.1667, 0.3333, 0.0983], ["Ga", 0.3333, 0.6667, 0.0983], ["Ga", 0.3333, 0.1667, 0.0983], ["Ga", 0.5, 0.5, 0.0983], ["Ga", 0.6667, 0.8333, 0.0983], ["Ga", 0.5, 0.0, 0.0983], ["Ga", 0.6667, 0.3333, 0.0983], ["Ga", 0.8333, 0.6667, 0.0983], ["Ga", 0.8333, 0.1667, 0.0983], ["N", 0.1667, 0.6667, 0.1104], ["N", 0.3333, 1.0, 0.1104], ["N", 0.1667, 0.1667, 0.1104], ["N", 0.3333, 0.5, 0.1104], ["N", 0.5, 0.8333, 0.1104], ["N", 0.5, 0.3333, 0.1104], ["N", 0.6667, 0.6667, 0.1104], ["N", 0.8333, 1.0, 0.1104], ["N", 0.6667, 0.1667, 0.1104], ["N", 0.8333, 0.5, 0.1104], ["N", 0.0, 0.8333, 0.1104], ["N", 1.0, 0.3333, 0.1104], ["Ga", 0.1667, 0.6667, 0.1475], ["Ga", 0.3333, 1.0, 0.1475], ["Ga", 0.1667, 0.1667, 0.1475], ["Ga", 0.3333, 0.5, 0.1475], ["Ga", 0.5, 0.8333, 0.1475], ["Ga", 0.5, 0.3333, 0.1475], ["Ga", 0.6667, 0.6667, 0.1475], ["Ga", 0.8333, 1.0, 0.1475], ["Ga", 0.6667, 0.1667, 0.1475], ["Ga", 0.8333, 0.5, 0.1475], ["Ga", 0.0, 0.8333, 0.1475], ["Ga", 1.0, 0.3333, 0.1475], ["N", 0.0, 0.5, 0.1596], ["N", 0.1667, 0.8333, 0.1596], ["N", 0.0, 0.0, 0.1596], ["N", 0.1667, 0.3333, 0.1596], ["N", 0.3333, 0.6667, 0.1596], ["N", 0.3333, 0.1667, 0.1596], ["N", 0.5, 0.5, 0.1596], ["N", 0.6667, 0.8333, 0.1596], ["N", 0.5, 0.0, 0.1596], ["N", 0.6667, 0.3333, 0.1596], ["N", 0.8333, 0.6667, 0.1596], ["N", 0.8333, 0.1667, 0.1596], ["Ga", 0.0, 0.5, 0.1966], ["Ga", 0.1667, 0.8333, 0.1966], ["Ga", 0.0, 0.0, 0.1966], ["Ga", 0.1667, 0.3333, 0.1966], ["Ga", 0.3333, 0.6667, 0.1966], ["Ga", 0.3333, 0.1667, 0.1966], ["Ga", 0.5, 0.5, 0.1966], ["Ga", 0.6667, 0.8333, 0.1966], ["Ga", 0.5, 0.0, 0.1966], ["Ga", 0.6667, 0.3333, 0.1966], ["Ga", 0.8333, 0.6667, 0.1966], ["Ga", 0.8333, 0.1667, 0.1966], ["N", 0.1667, 0.6667, 0.2087], ["N", 0.3333, 1.0, 0.2087], ["N", 0.1667, 0.1667, 0.2087], ["N", 0.3333, 0.5, 0.2087], ["N", 0.5, 0.8333, 0.2087], ["N", 0.5, 0.3333, 0.2087], ["N", 0.6667, 0.6667, 0.2087], ["N", 0.8333, 1.0, 0.2087], ["N", 0.6667, 0.1667, 0.2087], ["N", 0.8333, 0.5, 0.2087], ["N", 0.0, 0.8333, 0.2087], ["N", 1.0, 0.3333, 0.2087], ["H", 0.3333, 1.0, 0.228], ["H", 0.1667, 0.1667, 0.228], ["H", 0.3333, 0.5, 0.228], ["H", 0.5, 0.8333, 0.228], ["H", 0.6667, 0.6667, 0.228], ["H", 0.6667, 0.1667, 0.228], ["H", 0.8333, 0.5, 0.228], ["H", 0.0, 0.8333, 0.228], ["H", 1.0, 0.3333, 0.228], ["O", 0.4849, 0.8179, 0.6204], ["O", 0.2205, 0.242, 0.6366], ["O", 0.7366, 0.3427, 0.7499], ["O", 0.5188, 0.478, 0.7534], ["Ca", 0.6147, 0.9273, 0.7811], ["O", 0.0701, 0.9925, 0.563], ["B", 0.9171, 0.1593, 0.8082], ["O", 0.6738, 0.4144, 0.8041], ["O", 0.5911, 0.5251, 0.9687], ["O", 0.4053, 0.8769, 0.8489], ["O", 0.9886, 0.087, 0.813], ["Ca", 0.6578, 0.5896, 0.7877], ["O", 0.4628, 0.0792, 0.6034], ["Ca", 0.7857, 0.0586, 0.7065], ["Ca", 0.3289, 0.8204, 0.5939], ["O", 0.9289, 0.2899, 0.7021], ["O", 0.4891, 0.5884, 0.6698], ["Ca", 0.1105, 0.9749, 0.9339], ["Ca", 0.4343, 0.0318, 0.8798], ["Ca", 0.213, 0.2672, 0.7998], ["O", 0.1325, 0.5443, 0.7391], ["Ca", 0.6463, 0.4664, 0.5849], ["O", 0.7637, 0.6966, 0.7224], ["O", 0.322, 0.4679, 0.6179], ["O", 0.8494, 0.1379, 0.5678], ["O", 0.3552, 0.1898, 0.8082], ["O", 0.7464, 0.8615, 0.8776], ["O", 0.8551, 0.9701, 0.6769], ["O", 0.632, 0.332, 0.9648], ["Ca", 0.3247, 0.8041, 0.9393], ["B", 0.0273, 0.5443, 0.6326], ["O", 0.9617, 0.899, 0.7391], ["Ca", 0.2049, 0.0008, 0.7436], ["O", 0.24, 0.3489, 0.9685], ["Ca", 0.9671, 0.8708, 0.6963], ["B", 0.413, 0.4962, 0.6892], ["O", 0.5183, 0.9503, 0.9116], ["B", 0.5139, 0.6426, 0.8248], ["Ca", 0.6857, 0.9963, 0.9422], ["O", 0.4501, 0.6911, 0.8426], ["Ca", 0.9387, 0.3393, 0.7444], ["B", 0.4572, 0.0902, 0.5777], ["O", 0.453, 0.5066, 0.8181], ["O", 0.6438, 0.5653, 0.6227], ["Ca", 0.371, 0.8553, 0.7088], ["O", 0.7777, 0.0942, 0.8153], ["Ca", 0.3539, 0.9833, 0.8048], ["O", 0.8506, 0.1935, 0.9624], ["Ca", 0.3387, 0.6427, 0.6456], ["O", 0.3611, 0.5349, 0.7092], ["Ca", 0.2715, 0.0896, 0.6175], ["O", 0.8363, 0.6598, 0.567], ["Ca", 0.15, 0.4317, 0.9382], ["O", 0.4957, 0.0043, 0.5648], ["Ca", 0.5186, 0.6565, 0.5947], ["O", 0.7495, 0.7938, 0.7625], ["Ca", 0.5308, 0.0156, 0.6453], ["Ca", 0.798, 0.5403, 0.6489], ["O", 0.4856, 0.2456, 0.871], ["O", 0.3857, 0.3594, 0.6888], ["Ca", 0.2653, 0.7065, 0.767], ["O", 0.7902, 0.0893, 0.7496], ["Ca", 0.7908, 0.2837, 0.6708], ["O", 0.4047, 0.7942, 0.8065], ["B", 0.7704, 0.8204, 0.9005], ["O", 0.6433, 0.7423, 0.8159], ["Ca", 0.5469, 0.6768, 0.7346], ["B", 0.2042, 0.3369, 0.6225], ["Ca", 0.4943, 0.7633, 0.8875], ["O", 0.2965, 0.6254, 0.9655], ["O", 0.1017, 0.891, 0.5999], ["Ca", 0.4726, 0.6091, 0.9432], ["Ca", 0.7331, 0.7798, 0.6514], ["O", 0.6391, 0.8056, 0.9659], ["Ca", 0.7984, 0.9287, 0.8381], ["O", 0.9619, 0.9495, 0.9657], ["O", 0.6452, 0.3707, 0.6751], ["O", 0.3384, 0.0305, 0.6511], ["O", 0.3156, 0.6022, 0.915], ["Ca", 0.1603, 0.8152, 0.6619], ["O", 0.307, 0.0478, 0.9116], ["Ca", 0.1348, 0.5082, 0.6984], ["Ca", 0.479, 0.1382, 0.9395], ["Ca", 0.0091, 0.6428, 0.5856], ["O", 0.1751, 0.8413, 0.5626], ["O", 0.98, 0.2788, 0.794], ["O", 0.2063, 0.932, 0.7019], ["Ca", 0.2113, 0.4452, 0.578], ["O", 0.9081, 0.4965, 0.6172], ["Ca", 0.8679, 0.3052, 0.5937], ["B", 0.1217, 0.9163, 0.5744], ["O", 0.8965, 0.8559, 0.9116], ["B", 0.2425, 0.2451, 0.954], ["O", 0.5133, 0.3802, 0.9323], ["O", 0.032, 0.4785, 0.5658], ["B", 0.826, 0.7926, 0.7417], ["O", 0.8033, 0.9238, 0.6192], ["O", 0.2261, 0.8758, 0.7722], ["O", 0.4345, 0.1945, 0.7315], ["Ca", 0.7596, 0.2789, 0.7935], ["O", 0.4635, 0.4761, 0.5671], ["O", 0.6683, 0.8232, 0.5679], ["Ca", 0.4685, 0.4044, 0.6477], ["O", 0.1912, 0.2294, 0.9302], ["O", 0.6496, 0.7387, 0.9156], ["O", 0.1762, 0.187, 0.7602], ["B", 0.5775, 0.4108, 0.9547], ["Ca", 0.6594, 0.439, 0.7215], ["O", 0.4969, 0.9873, 0.9644], ["O", 0.3827, 0.1493, 0.5676], ["Ca", 0.6748, 0.9934, 0.5951], ["Ca", 0.9485, 0.0461, 0.7667], ["O", 0.7583, 0.1626, 0.6326], ["Ca", 0.3214, 0.3332, 0.732], ["O", 0.2967, 0.1649, 0.9642], ["O", 0.578, 0.0561, 0.6931], ["O", 0.9254, 0.7502, 0.6613], ["Ca", 0.4122, 0.1507, 0.6888], ["O", 0.154, 0.8229, 0.9612], ["Ca", 0.5132, 0.344, 0.8338], ["O", 0.0057, 0.4985, 0.657], ["O", 0.7018, 0.3226, 0.5678], ["O", 0.1535, 0.6485, 0.6225], ["Ca", 0.9332, 0.1121, 0.6413], ["Ca", 0.5012, 0.2739, 0.7734], ["Ca", 0.8683, 0.863, 0.5862], ["Ca", 0.5926, 0.1124, 0.7401], ["O", 0.553, 0.0966, 0.7824], ["O", 0.2767, 0.7166, 0.6779], ["O", 0.343, 0.6683, 0.568], ["Ca", 0.3621, 0.2669, 0.8999], ["B", 0.4171, 0.7908, 0.8321], ["O", 0.4777, 0.8302, 0.7451], ["Ca", 0.7955, 0.756, 0.9488], ["O", 0.0791, 0.3053, 0.6117]]}, "structure_after_r2scan": {"lattice_angstrom": [[9.567, 5.524, 0.0], [-9.567, 5.524, 0.0], [0.0, 0.0, 52.834]], "sites_fractional": [["Ga", 0.0031, 0.4945, 0.5316], ["Ga", 0.1689, 0.8324, 0.5273], ["Ga", 0.0061, 0.9954, 0.5299], ["Ga", 0.1676, 0.329, 0.5221], ["Ga", 0.3375, 0.6722, 0.5332], ["Ga", 0.3463, 0.1657, 0.5323], ["Ga", 0.4976, 0.4959, 0.5332], ["Ga", 0.6689, 0.8294, 0.5338], ["Ga", 0.5035, 0.9998, 0.5299], ["Ga", 0.6756, 0.3288, 0.5335], ["Ga", 0.8318, 0.661, 0.5319], ["Ga", 0.8339, 0.1581, 0.534], ["N", 0.1696, 0.6641, 0.5188], ["N", 0.3368, 0.9998, 0.5176], ["N", 0.176, 0.1646, 0.5192], ["N", 0.3336, 0.5014, 0.5192], ["N", 0.5043, 0.8325, 0.5196], ["N", 0.5071, 0.3336, 0.52], ["N", 0.6647, 0.6619, 0.5198], ["N", 0.8381, 0.9948, 0.5198], ["N", 0.6724, 0.1638, 0.519], ["N", 0.838, 0.4974, 0.5194], ["N", 0.9982, 0.827, 0.5177], ["N", 0.9981, 0.3257, 0.5184], ["Ga", 0.1672, 0.6655, 0.4821], ["Ga", 0.3347, 0.0008, 0.4814], ["Ga", 0.1682, 0.1635, 0.4812], ["Ga", 0.3369, 0.5038, 0.4816], ["Ga", 0.5012, 0.8335, 0.4826], ["Ga", 0.5021, 0.3341, 0.483], ["Ga", 0.6668, 0.6667, 0.483], ["Ga", 0.8327, 0.9991, 0.4829], ["Ga", 0.6678, 0.1672, 0.4825], ["Ga", 0.8332, 0.4996, 0.4827], ["Ga", 0.9983, 0.8312, 0.4815], ["Ga", 0.9961, 0.3321, 0.4814], ["N", 0.0, 0.5, 0.4698], ["N", 0.1667, 0.8333, 0.4698], ["N", 0.0, 0.0, 0.4698], ["N", 0.1667, 0.3333, 0.4698], ["N", 0.3333, 0.6667, 0.4698], ["N", 0.3333, 0.1667, 0.4698], ["N", 0.5, 0.5, 0.4698], ["N", 0.6667, 0.8333, 0.4698], ["N", 0.5, 0.0, 0.4698], ["N", 0.6667, 0.3333, 0.4698], ["N", 0.8333, 0.6667, 0.4698], ["N", 0.8333, 0.1667, 0.4698], ["Ga", 0.0, 0.5, 0.4327], ["Ga", 0.1667, 0.8333, 0.4327], ["Ga", 0.0, 0.0, 0.4327], ["Ga", 0.1667, 0.3333, 0.4327], ["Ga", 0.3333, 0.6667, 0.4327], ["Ga", 0.3333, 0.1667, 0.4327], ["Ga", 0.5, 0.5, 0.4327], ["Ga", 0.6667, 0.8333, 0.4327], ["Ga", 0.5, 0.0, 0.4327], ["Ga", 0.6667, 0.3333, 0.4327], ["Ga", 0.8333, 0.6667, 0.4327], ["Ga", 0.8333, 0.1667, 0.4327], ["N", 0.1667, 0.6667, 0.4206], ["N", 0.3333, 1.0, 0.4206], ["N", 0.1667, 0.1667, 0.4206], ["N", 0.3333, 0.5, 0.4206], ["N", 0.5, 0.8333, 0.4206], ["N", 0.5, 0.3333, 0.4206], ["N", 0.6667, 0.6667, 0.4206], ["N", 0.8333, 1.0, 0.4206], ["N", 0.6667, 0.1667, 0.4206], ["N", 0.8333, 0.5, 0.4206], ["N", 0.0, 0.8333, 0.4206], ["N", 1.0, 0.3333, 0.4206], ["Ga", 0.1667, 0.6667, 0.3836], ["Ga", 0.3333, 1.0, 0.3836], ["Ga", 0.1667, 0.1667, 0.3836], ["Ga", 0.3333, 0.5, 0.3836], ["Ga", 0.5, 0.8333, 0.3836], ["Ga", 0.5, 0.3333, 0.3836], ["Ga", 0.6667, 0.6667, 0.3836], ["Ga", 0.8333, 1.0, 0.3836], ["Ga", 0.6667, 0.1667, 0.3836], ["Ga", 0.8333, 0.5, 0.3836], ["Ga", 0.0, 0.8333, 0.3836], ["Ga", 1.0, 0.3333, 0.3836], ["N", 0.0, 0.5, 0.3715], ["N", 0.1667, 0.8333, 0.3715], ["N", 0.0, 0.0, 0.3715], ["N", 0.1667, 0.3333, 0.3715], ["N", 0.3333, 0.6667, 0.3715], ["N", 0.3333, 0.1667, 0.3715], ["N", 0.5, 0.5, 0.3715], ["N", 0.6667, 0.8333, 0.3715], ["N", 0.5, 0.0, 0.3715], ["N", 0.6667, 0.3333, 0.3715], ["N", 0.8333, 0.6667, 0.3715], ["N", 0.8333, 0.1667, 0.3715], ["Ga", 0.0, 0.5, 0.3344], ["Ga", 0.1667, 0.8333, 0.3344], ["Ga", 0.0, 0.0, 0.3344], ["Ga", 0.1667, 0.3333, 0.3344], ["Ga", 0.3333, 0.6667, 0.3344], ["Ga", 0.3333, 0.1667, 0.3344], ["Ga", 0.5, 0.5, 0.3344], ["Ga", 0.6667, 0.8333, 0.3344], ["Ga", 0.5, 0.0, 0.3344], ["Ga", 0.6667, 0.3333, 0.3344], ["Ga", 0.8333, 0.6667, 0.3344], ["Ga", 0.8333, 0.1667, 0.3344], ["N", 0.1667, 0.6667, 0.3223], ["N", 0.3333, 1.0, 0.3223], ["N", 0.1667, 0.1667, 0.3223], ["N", 0.3333, 0.5, 0.3223], ["N", 0.5, 0.8333, 0.3223], ["N", 0.5, 0.3333, 0.3223], ["N", 0.6667, 0.6667, 0.3223], ["N", 0.8333, 1.0, 0.3223], ["N", 0.6667, 0.1667, 0.3223], ["N", 0.8333, 0.5, 0.3223], ["N", 0.0, 0.8333, 0.3223], ["N", 1.0, 0.3333, 0.3223], ["H", 0.3333, 1.0, 0.303], ["H", 0.1667, 0.1667, 0.303], ["H", 0.3333, 0.5, 0.303], ["H", 0.5, 0.8333, 0.303], ["H", 0.6667, 0.6667, 0.303], ["H", 0.6667, 0.1667, 0.303], ["H", 0.8333, 0.5, 0.303], ["H", 0.0, 0.8333, 0.303], ["H", 1.0, 0.3333, 0.303], ["Ga", 0.0026, 0.5021, 0.0058], ["Ga", 0.1633, 0.8351, 0.9952], ["Ga", 0.9904, 0.9973, 0.9983], ["Ga", 0.1758, 0.3372, 0.0019], ["Ga", 0.331, 0.666, 0.9986], ["Ga", 0.3236, 0.1651, 0.9994], ["Ga", 0.5078, 0.5036, 0.0015], ["Ga", 0.662, 0.8376, 0.9997], ["Ga", 0.4969, 0.9989, 0.9983], ["Ga", 0.6581, 0.3278, 0.9991], ["Ga", 0.8343, 0.6702, 0.0078], ["Ga", 0.8337, 0.1706, 0.996], ["N", 0.1659, 0.6717, 0.0118], ["N", 0.3286, 0.0005, 0.0105], ["N", 0.1587, 0.1625, 0.0125], ["N", 0.3415, 0.5058, 0.0128], ["N", 0.4939, 0.8326, 0.0122], ["N", 0.4944, 0.3305, 0.0122], ["N", 0.6687, 0.6724, 0.0137], ["N", 0.829, 0.0041, 0.0117], ["N", 0.6661, 0.1684, 0.0111], ["N", 0.8296, 0.497, 0.0113], ["N", 0.0026, 0.8353, 0.0124], ["N", 0.0043, 0.3356, 0.0115], ["Ga", 0.1695, 0.6705, 0.049], ["Ga", 0.3332, 0.0001, 0.0478], ["Ga", 0.1656, 0.1652, 0.049], ["Ga", 0.3348, 0.5018, 0.0493], ["Ga", 0.4991, 0.8337, 0.0486], ["Ga", 0.4982, 0.3319, 0.049], ["Ga", 0.6648, 0.6682, 0.0504], ["Ga", 0.8329, 0.0009, 0.0482], ["Ga", 0.6664, 0.1655, 0.048], ["Ga", 0.8313, 0.4975, 0.0503], ["Ga", 0.0042, 0.8371, 0.0493], ["Ga", 0.9997, 0.3305, 0.0492], ["N", 0.0, 0.5, 0.0613], ["N", 0.1667, 0.8333, 0.0613], ["N", 0.0, 0.0, 0.0613], ["N", 0.1667, 0.3333, 0.0613], ["N", 0.3333, 0.6667, 0.0613], ["N", 0.3333, 0.1667, 0.0613], ["N", 0.5, 0.5, 0.0613], ["N", 0.6667, 0.8333, 0.0613], ["N", 0.5, 0.0, 0.0613], ["N", 0.6667, 0.3333, 0.0613], ["N", 0.8333, 0.6667, 0.0613], ["N", 0.8333, 0.1667, 0.0613], ["Ga", 0.0, 0.5, 0.0983], ["Ga", 0.1667, 0.8333, 0.0983], ["Ga", 0.0, 0.0, 0.0983], ["Ga", 0.1667, 0.3333, 0.0983], ["Ga", 0.3333, 0.6667, 0.0983], ["Ga", 0.3333, 0.1667, 0.0983], ["Ga", 0.5, 0.5, 0.0983], ["Ga", 0.6667, 0.8333, 0.0983], ["Ga", 0.5, 0.0, 0.0983], ["Ga", 0.6667, 0.3333, 0.0983], ["Ga", 0.8333, 0.6667, 0.0983], ["Ga", 0.8333, 0.1667, 0.0983], ["N", 0.1667, 0.6667, 0.1104], ["N", 0.3333, 1.0, 0.1104], ["N", 0.1667, 0.1667, 0.1104], ["N", 0.3333, 0.5, 0.1104], ["N", 0.5, 0.8333, 0.1104], ["N", 0.5, 0.3333, 0.1104], ["N", 0.6667, 0.6667, 0.1104], ["N", 0.8333, 1.0, 0.1104], ["N", 0.6667, 0.1667, 0.1104], ["N", 0.8333, 0.5, 0.1104], ["N", 0.0, 0.8333, 0.1104], ["N", 1.0, 0.3333, 0.1104], ["Ga", 0.1667, 0.6667, 0.1475], ["Ga", 0.3333, 1.0, 0.1475], ["Ga", 0.1667, 0.1667, 0.1475], ["Ga", 0.3333, 0.5, 0.1475], ["Ga", 0.5, 0.8333, 0.1475], ["Ga", 0.5, 0.3333, 0.1475], ["Ga", 0.6667, 0.6667, 0.1475], ["Ga", 0.8333, 1.0, 0.1475], ["Ga", 0.6667, 0.1667, 0.1475], ["Ga", 0.8333, 0.5, 0.1475], ["Ga", 0.0, 0.8333, 0.1475], ["Ga", 1.0, 0.3333, 0.1475], ["N", 0.0, 0.5, 0.1596], ["N", 0.1667, 0.8333, 0.1596], ["N", 0.0, 0.0, 0.1596], ["N", 0.1667, 0.3333, 0.1596], ["N", 0.3333, 0.6667, 0.1596], ["N", 0.3333, 0.1667, 0.1596], ["N", 0.5, 0.5, 0.1596], ["N", 0.6667, 0.8333, 0.1596], ["N", 0.5, 0.0, 0.1596], ["N", 0.6667, 0.3333, 0.1596], ["N", 0.8333, 0.6667, 0.1596], ["N", 0.8333, 0.1667, 0.1596], ["Ga", 0.0, 0.5, 0.1966], ["Ga", 0.1667, 0.8333, 0.1966], ["Ga", 0.0, 0.0, 0.1966], ["Ga", 0.1667, 0.3333, 0.1966], ["Ga", 0.3333, 0.6667, 0.1966], ["Ga", 0.3333, 0.1667, 0.1966], ["Ga", 0.5, 0.5, 0.1966], ["Ga", 0.6667, 0.8333, 0.1966], ["Ga", 0.5, 0.0, 0.1966], ["Ga", 0.6667, 0.3333, 0.1966], ["Ga", 0.8333, 0.6667, 0.1966], ["Ga", 0.8333, 0.1667, 0.1966], ["N", 0.1667, 0.6667, 0.2087], ["N", 0.3333, 1.0, 0.2087], ["N", 0.1667, 0.1667, 0.2087], ["N", 0.3333, 0.5, 0.2087], ["N", 0.5, 0.8333, 0.2087], ["N", 0.5, 0.3333, 0.2087], ["N", 0.6667, 0.6667, 0.2087], ["N", 0.8333, 1.0, 0.2087], ["N", 0.6667, 0.1667, 0.2087], ["N", 0.8333, 0.5, 0.2087], ["N", 0.0, 0.8333, 0.2087], ["N", 1.0, 0.3333, 0.2087], ["H", 0.3333, 1.0, 0.228], ["H", 0.1667, 0.1667, 0.228], ["H", 0.3333, 0.5, 0.228], ["H", 0.5, 0.8333, 0.228], ["H", 0.6667, 0.6667, 0.228], ["H", 0.6667, 0.1667, 0.228], ["H", 0.8333, 0.5, 0.228], ["H", 0.0, 0.8333, 0.228], ["H", 1.0, 0.3333, 0.228], ["O", 0.4791, 0.8253, 0.6205], ["O", 0.2138, 0.2497, 0.6358], ["O", 0.7213, 0.3556, 0.7492], ["O", 0.5017, 0.4895, 0.7531], ["Ca", 0.5966, 0.9396, 0.7807], ["O", 0.0548, 0.9897, 0.5638], ["B", 0.9043, 0.1751, 0.8071], ["O", 0.6568, 0.4262, 0.8031], ["O", 0.5844, 0.5284, 0.9681], ["O", 0.3909, 0.8871, 0.8496], ["O", 0.9764, 0.1028, 0.8118], ["Ca", 0.6451, 0.604, 0.787], ["O", 0.4581, 0.0872, 0.6031], ["Ca", 0.7736, 0.0734, 0.7064], ["Ca", 0.3249, 0.8294, 0.5941], ["O", 0.9157, 0.3043, 0.7017], ["O", 0.4771, 0.601, 0.6695], ["Ca", 0.1117, 0.9864, 0.9333], ["Ca", 0.4274, 0.0455, 0.8789], ["Ca", 0.1965, 0.2801, 0.7981], ["O", 0.1158, 0.5586, 0.7388], ["Ca", 0.643, 0.4698, 0.5858], ["O", 0.7455, 0.7072, 0.7209], ["O", 0.3135, 0.4778, 0.6179], ["O", 0.8428, 0.147, 0.5677], ["O", 0.3391, 0.2042, 0.8072], ["O", 0.747, 0.8836, 0.877], ["O", 0.8412, 0.9841, 0.6767], ["O", 0.6311, 0.338, 0.9645], ["Ca", 0.3218, 0.8127, 0.9386], ["B", 0.0141, 0.554, 0.6323], ["O", 0.9447, 0.9101, 0.7378], ["Ca", 0.1872, 0.0121, 0.7429], ["O", 0.2318, 0.3533, 0.9685], ["Ca", 0.9533, 0.8834, 0.6954], ["B", 0.3987, 0.508, 0.6887], ["O", 0.5161, 0.967, 0.9116], ["B", 0.5069, 0.6613, 0.8242], ["Ca", 0.6836, 0.0005, 0.9415], ["O", 0.4445, 0.7089, 0.8425], ["Ca", 0.925, 0.3531, 0.7443], ["B", 0.453, 0.0963, 0.5774], ["O", 0.4467, 0.5255, 0.8177], ["O", 0.6379, 0.5833, 0.6217], ["Ca", 0.3577, 0.8691, 0.7083], ["O", 0.7651, 0.1083, 0.8143], ["Ca", 0.3367, 0.9969, 0.8043], ["O", 0.844, 0.195, 0.9625], ["Ca", 0.3263, 0.6521, 0.6457], ["O", 0.3447, 0.5462, 0.7084], ["Ca", 0.2679, 0.1009, 0.6167], ["O", 0.832, 0.6587, 0.5667], ["Ca", 0.1557, 0.4437, 0.9372], ["O", 0.4907, 0.0084, 0.5647], ["Ca", 0.5098, 0.6602, 0.5949], ["O", 0.733, 0.804, 0.7613], ["Ca", 0.5224, 0.0259, 0.6452], ["Ca", 0.7896, 0.5567, 0.6486], ["O", 0.4726, 0.2552, 0.8697], ["O", 0.3717, 0.3712, 0.6881], ["Ca", 0.2466, 0.7191, 0.7667], ["O", 0.7735, 0.1021, 0.7493], ["Ca", 0.7762, 0.2959, 0.6705], ["O", 0.3876, 0.8064, 0.8068], ["B", 0.7717, 0.8432, 0.8999], ["O", 0.6339, 0.7624, 0.8147], ["Ca", 0.5285, 0.6882, 0.7343], ["B", 0.196, 0.3466, 0.6228], ["Ca", 0.4932, 0.7829, 0.8863], ["O", 0.298, 0.6336, 0.9651], ["O", 0.0992, 0.8951, 0.6002], ["Ca", 0.4765, 0.6238, 0.9422], ["Ca", 0.7172, 0.7945, 0.6517], ["O", 0.6411, 0.8126, 0.9659], ["Ca", 0.7921, 0.9462, 0.8368], ["O", 0.9625, 0.9557, 0.9655], ["O", 0.6297, 0.3838, 0.6733], ["O", 0.3294, 0.0406, 0.6504], ["O", 0.3194, 0.616, 0.9144], ["Ca", 0.1485, 0.8293, 0.6615], ["O", 0.3074, 0.0613, 0.9118], ["Ca", 0.1195, 0.5242, 0.6984], ["Ca", 0.4859, 0.1457, 0.9378], ["Ca", 0.008, 0.6468, 0.5852], ["O", 0.1691, 0.8463, 0.5624], ["O", 0.9665, 0.2949, 0.793], ["O", 0.1923, 0.9448, 0.7011], ["Ca", 0.201, 0.4506, 0.5787], ["O", 0.8948, 0.5059, 0.6166], ["Ca", 0.8568, 0.3101, 0.5943], ["B", 0.1139, 0.9189, 0.5747], ["O", 0.8975, 0.8737, 0.9106], ["B", 0.2401, 0.2532, 0.954], ["O", 0.5201, 0.3893, 0.931], ["O", 0.0246, 0.4802, 0.5655], ["B", 0.8086, 0.803, 0.7403], ["O", 0.8001, 0.9374, 0.6194], ["O", 0.2103, 0.89, 0.7719], ["O", 0.4193, 0.2081, 0.7306], ["Ca", 0.7436, 0.2921, 0.7929], ["O", 0.4632, 0.4807, 0.5671], ["O", 0.6687, 0.8265, 0.5682], ["Ca", 0.4611, 0.4184, 0.6478], ["O", 0.1926, 0.2413, 0.93], ["O", 0.6517, 0.7657, 0.9156], ["O", 0.1565, 0.1978, 0.759], ["B", 0.5765, 0.4164, 0.9541], ["Ca", 0.6404, 0.4499, 0.7213], ["O", 0.494, 0.9917, 0.9642], ["O", 0.3753, 0.1517, 0.567], ["Ca", 0.672, 0.9984, 0.5952], ["Ca", 0.9293, 0.0532, 0.7659], ["O", 0.7495, 0.1729, 0.6323], ["Ca", 0.3049, 0.344, 0.7312], ["O", 0.2964, 0.1745, 0.964], ["O", 0.5666, 0.0713, 0.6922], ["O", 0.9143, 0.7681, 0.66], ["Ca", 0.397, 0.1623, 0.6879], ["O", 0.1491, 0.8245, 0.9611], ["Ca", 0.498, 0.3569, 0.8329], ["O", 0.9908, 0.5138, 0.6569], ["O", 0.6909, 0.3228, 0.5675], ["O", 0.142, 0.6529, 0.6218], ["Ca", 0.9262, 0.1249, 0.6417], ["Ca", 0.4852, 0.2867, 0.7728], ["Ca", 0.8595, 0.852, 0.5895], ["Ca", 0.5775, 0.1264, 0.7396], ["O", 0.5366, 0.1094, 0.782], ["O", 0.2652, 0.7311, 0.6772], ["O", 0.3363, 0.673, 0.5679], ["Ca", 0.3609, 0.2796, 0.8996], ["B", 0.4039, 0.8036, 0.8322], ["O", 0.4592, 0.842, 0.7448], ["Ca", 0.7975, 0.7675, 0.9474], ["O", 0.0699, 0.3182, 0.6127]]}, "definitions": "The barrier for holes is the channel's valence edge less the insulator's, and that for electrons is the insulator's conduction edge less the channel's. By our own rule, the glass's valence edge passes over one filled level for every 20 anions, which in oxides usually puts it 0.2 to 0.7 eV under the highest, and with nitrogen can put it further. Its conduction edge passes over up to as many empty levels that are spread over fewer than ten atoms.", "run_times": ["r²SCAN and HSE06 on the channel's crystal (4 atoms): 11 s on 16 vCPUs (Intel Xeon).", "melt, quench and vibrations of the glass with PET-MAD, 6 runs (126 atoms): 1,220 to 2,320 s each on 4 vCPUs (AMD EPYC, Intel Xeon).", "r²SCAN relaxation of the glass in the DFT code, 6 runs (126 atoms): 156 to 1,029 s each on 16 vCPUs (AMD EPYC, Intel Xeon).", "levels of the glass in the DFT code, once with HSE06 and twice with dielectric-dependent PBE0, 6 runs (126 atoms): 625 to 845 s each on 16 vCPUs (Intel Xeon).", "melt and quench of the insulator on the channel with PET-MAD, 10 runs (303 atoms): 606 to 1,333 s each on 16 vCPUs (AMD EPYC, Intel Xeon).", "r²SCAN relaxation of the stack in the DFT code, 10 runs (393 atoms): 496 to 2,220 s each on 16 vCPUs (Intel Xeon)."]}